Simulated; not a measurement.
{"film": "amorphous In–Ga–Zn oxide (In:Ga:Zn = 4:1:1)", "defect": "one H in an oxygen vacancy", "method": "Plane-wave PAW DFT in VASP 6.6.1, with the potentials In_d, Ga_d_GW, Zn, O and H, at 450 eV, in a periodic amorphous cell of about 72 metal atoms, made self-consistent at the one k-point (¼, ¼, ¼). Each run begins with a rough one in PBEsol, which in a charged cell gives a BRMIX warning, as it starts from neutral atoms. Every run is a single point at a structure that r²SCAN relaxed in our DFT code, in a cell that a learned potential had quenched. A defect's structure is a minimum from a search about one site. It needn't be the lowest there, nor its charge the stable one. The cell has one defect for about 100 O, and a uniform background cancels any charge. Its O are matched to the perfect film's by the least movement, which also names any vacant site, and a distance from the defect is from the nearest of that site and its H. r²SCAN and LAK are meta-GGAs, and HSE06 is a screened hybrid. A quadrupole coupling, as NMR sees it, is C_Q = eQV_zz/h, where V_zz is the largest principal value in size of the electric field gradient at the nucleus, with the atoms at rest and no spin. η is that tensor's asymmetry, from 0 to 1, and near 1 the sign of C_Q means little. Q is 2.85783 for ²H, −25.58 for ¹⁷O, 772 for ¹¹⁵In, 107 for ⁷¹Ga and 122 for ⁶⁷Zn, in mb (Pyykkö, Mol. Phys. 116, 1328, 2018), the last good to 8%. The cores are frozen, so their polarisation is left out. The atoms described are any H, any hydroxyl's O, the nearest metal to any H on metal and, where electrons are trapped, the nearby metal or pair of metals whose spheres gain most s electrons in r²SCAN. Beside an H, those must also match the metals that hold the electrons in our DFT code. If that leaves no O or no metal, the most changed one is added, which is that within 4 Å whose 1s level the defect moves most, up or down. In, Ga and Zn count as bonded to O within 2.65, 2.35 and 2.5 Å, and to H within 2.45, 2.2 and 2.25, and H to O within 1.3.", "film's_making": "The film is modelled by 7 cubic, periodic and stoichiometric cells of 174 atoms, with no surface and no hydrogen of their own. A learned potential cooled each from a melt, at 10 K/ps from 1,900 to 700 K, at no pressure. 1 more of this film's cells was dropped for beginning to crystallise. r²SCAN relaxed the cells to zero pressure, though a cube keeps a shear stress of about 1 GPa, and aged them: it put a vacancy (neutral, and +2) or a proton at each O, or a hydride beside each metal atom, relaxed, undid that and relaxed again, and kept any form that was over 0.04 eV lower with no O–O or metal–metal bond. A wider search can still find lower ones. A sputtered or ALD film isn't made so, and its structure may differ.", "known_errors": "Against PySCF's r²SCAN with all electrons in 11 small molecules, the gradients at In, Ga and Zn were on average 10 to 12% too small with the usual potentials, and 2 to 4% with semicore ones, which free the next s and p shells. With either they were about 4% too small at O, and 3% too large at H. In four cells of amorphous InGaZnO₄, semicore potentials raised In's by 10%, Ga's by 9% and Zn's by 4%. No value here is corrected for that. In five defects' cells with the usual potentials, a cutoff of 600 eV or four k-points moved an element's in r²SCAN by under 1% on average. No larger cell was tried, and no second code has repeated a film.", "lab_check": "Against seven measured couplings of Zn, Ga and O in crystalline oxides and hydroxides, r²SCAN's median miss was 20%, which misses our bar of 15%, LAK's 20% and HSE06's 18%. r²SCAN's were 20 to 26% too small at three Ga, 43% at the one Zn, and up to 17% too large at three O. With semicore potentials, which we tried afterwards, its median miss was 18%. We found none at In or H, or in a film.", "series": "Quadrupole couplings: single H atoms in oxygen vacancies in amorphous In–Ga–Zn oxide (In:Ga:Zn = 4:1:1)", "cell": {"name": "cell 4, site 133, from a later search", "atoms_with_no_defect": "In48 Ga12 Zn12 O102", "side_Å": 13.05, "film's_density_g/cm³": 6.37}, "charge": "−1", "hydrogen_is": "H on metal", "metals_about_the_vacant_site_in_the_perfect_film": "In3Zn", "atoms_within_4_Å_of_the_defect_or_described_below,_by_their_numbers_in_this_cell,_xyz_in_Å": "the vacant site: 1.96 -1.82 1.09; H 173: 0.00 0.00 0.00; Zn 65: 1.23 -0.77 -0.68; In 24: -0.60 1.29 -1.15; In 9: 3.17 -0.61 1.89; In 33: 0.47 -1.66 2.63; In 16: 2.56 -3.47 -0.21; O 74: -0.13 0.27 2.28; O 77: -2.24 1.08 0.21; O 79: 0.68 -2.63 -0.91; O 128: -1.72 -0.47 -1.97; O 100: 2.60 0.72 0.24; O 91: 3.80 -1.98 -0.99; O 170: 3.75 -4.05 1.55; O 152: 0.40 2.93 -0.10; O 162: 1.81 -0.04 -2.38; O 155: 2.04 -0.43 3.75; O 147: 1.54 -3.22 3.71; O 93: -0.98 -2.67 1.48; Ga 51: -3.06 -0.62 -0.44; O 154: 1.11 -4.85 0.91; In 7: -2.04 0.96 2.32; O 112: 4.47 -1.75 3.35; In 29: -0.92 -2.46 -2.45; In 45: -0.68 -4.11 0.09; In 43: 2.33 -5.02 2.85; O 140: -3.24 -0.88 1.50; In 8: 2.51 2.76 0.60; O 122: -0.24 2.72 -2.62; In 2: 3.72 0.34 -1.50; In 44: 5.55 -2.98 2.08; Zn 61: -0.81 3.66 1.34", "about_this_form": ["In r²SCAN this form's highest filled level lies over the conduction edge or within 0.3 eV of it, so in a larger cell the band may take its electrons.", "Its H is bonded as at charge +1, and metals nearby trap the two further electrons. Except in Ga-rich films with no In, such forms nearly always lie over their site's form at +1 in HSE06, even with the Fermi level at the conduction edge."], "nuclei": [{"nucleus": "²H of atom 173", "is": "an H on metal", "neighbours_(and_how_many_O_each_metal_has)": "Zn at 1.60 Å (3 O), In at 1.83 Å (4 O); nearest O at 2.29 and 2.50 Å", "C_Q_MHz": {"r²SCAN": 0.063, "LAK": 0.065, "HSE06": 0.064}, "η": {"r²SCAN": 0.6, "LAK": 0.6, "HSE06": 0.6}}, {"nucleus": "¹⁷O of atom 162", "is": "the most changed O within 4 Å", "neighbours_(and_how_many_O_each_metal_has)": "Zn at 1.94 Å (3 O), In at 2.14 Å (6 O), In at 2.14 Å (6 O)", "from_the_defect_Å": 2.99, "in_the_perfect_film": "Zn at 1.90 Å (5 O), In at 2.29 Å (5 O), In at 2.36 Å (6 O), In at 2.38 Å (6 O)", "moved_from_there_Å": 0.47, "in_the_perfect_film_in_r²SCAN": {"C_Q_MHz": -2.91, "η": 0.48}, "C_Q_MHz": {"r²SCAN": 3.02, "LAK": 2.7, "HSE06": 3.26}, "η": {"r²SCAN": 0.7, "LAK": 0.72, "HSE06": 0.72}}, {"nucleus": "⁶⁷Zn of atom 65", "is": "the nearest metal to an H on metal", "neighbours": "O at 1.94, 1.96 and 2.22 Å; H at 1.60 Å; nearest metal In at 2.79 Å", "from_the_defect_Å": 1.6, "in_the_perfect_film": "O at 1.90, 1.96, 1.96, 2.28 and 2.48 Å; nearest metal In at 2.70 Å", "moved_from_there_Å": 0.44, "in_the_perfect_film_in_r²SCAN": {"C_Q_MHz": 39.4, "η": 0.7}, "C_Q_MHz": {"r²SCAN": 26.7, "LAK": 26.9, "HSE06": 26.5}, "η": {"r²SCAN": 0.22, "LAK": 0.22, "HSE06": 0.19}}, {"nucleus": "¹¹⁵In of atom 9", "is": "a metal with a share of the trapped electrons", "neighbours": "O at 2.17, 2.19, 2.19 and 2.27 Å; nearest metal In at 2.99 Å", "from_the_defect_Å": 1.89, "in_the_perfect_film": "O at 2.09, 2.10, 2.12, 2.13 and 2.20 Å; nearest metal In at 3.16 Å", "moved_from_there_Å": 0.22, "s_electrons_gained_in_r²SCAN": 0.13, "in_the_perfect_film_in_r²SCAN": {"C_Q_MHz": 310, "η": 0.4}, "C_Q_MHz": {"r²SCAN": 229, "LAK": 235, "HSE06": 246}, "η": {"r²SCAN": 0.54, "LAK": 0.6, "HSE06": 0.58}}], "other_atoms_within_4_Å": {"columns": "the atom (and its neighbours), its distance from the defect in Å, C_Q in MHz in the perfect film in r²SCAN, the same here in r²SCAN, LAK and HSE06, and η here in r²SCAN", "rows": ["In 24 (4 O and 1 H, was 5 O) 1.83 222 -316 -314 -334 0.48", "In 33 (5 O, was 6 O) 2.16 108 145 138 150 0.95", "In 16 (5 O, was 6 O) 2.18 -143 197 191 206 0.66", "O 74 (In3) 2.29 2.15 3.69 3.37 3.86 0.53", "O 77 (In3Ga) 2.49 2.96 2.29 2.25 2.35 0.75", "O 79 (In3Zn) 2.51 4.50 4.73 4.43 4.94 0.57", "O 128 (In3Ga) 2.66 1.51 3.18 3.11 3.23 0.01", "O 100 (In3Zn) 2.71 4.12 4.22 3.96 4.31 0.79", "O 91 (In3, was In3Zn) 2.78 4.49 4.49 4.05 4.78 0.67", "O 170 (In4) 2.90 1.34 1.02 0.99 1.06 0.28", "O 152 (In2GaZn) 2.96 1.67 -2.31 -2.28 -2.31 0.22", "O 155 (In4) 3.01 2.11 1.95 -1.78 1.94 0.95", "O 147 (In4) 3.01 2.16 1.53 1.51 1.65 0.76", "O 93 (In3) 3.09 4.23 4.94 4.51 5.23 0.46", "Ga 51 (5 O) 3.15 -18.5 -17.9 -18.1 -18.5 0.88", "O 154 (In4) 3.15 -1.43 -1.34 -1.29 -1.43 0.92", "In 7 (5 O) 3.23 275 273 271 286 0.93", "O 112 (In4) 3.37 -2.91 -2.99 -2.78 -3.26 0.26", "In 29 (5 O) 3.59 108 90 87 95 0.52", "In 45 (5 O) 3.64 182 -206 -204 -215 0.67", "In 43 (6 O) 3.68 -100 115 114 120 0.83", "O 140 (In2Ga2) 3.68 -2.36 -2.31 -2.27 -2.36 0.71", "In 8 (5 O) 3.77 -208 -186 -184 -192 0.92", "O 122 (In2Ga) 3.78 3.29 3.25 3.02 3.40 0.63", "In 2 (6 O) 3.80 -329 361 358 377 0.32", "In 44 (5 O) 3.90 -202 -219 -217 -232 0.62", "Zn 61 (4 O) 3.98 -15.5 -15.7 -16.0 -16.2 0.56"]}, "run_times": ["r²SCAN ground state, with core levels and field gradients, in VASP, 2 runs (174 atoms): 749 to 1,019 s each on 16 vCPUs (AMD EPYC).", "LAK ground state, with core levels and field gradients, in VASP (174 atoms): 842 s on 16 vCPUs (Intel Xeon).", "HSE06 ground state, with core levels and field gradients, in VASP (174 atoms): 3,512 s on 16 vCPUs (AMD EPYC)."]}